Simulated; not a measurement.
{"formula": "C3H9Cl2CuNO2", "space_group": "P2_1/c", "property": "electric field gradients and quadrupole couplings", "method": {"name": "r²SCAN+rVV10", "program": "dft", "known_error": "In our tests on 74 crystals, none a known magnet or with a U, 83 quadrupole couplings lay typically 10% from the measured ones, but small ones can be far off, and in four salts with nearly degenerate d orbitals Fe's Mössbauer splittings were mostly 1.6 to 3 times too large."}, "notes": ["The gradients are for atoms at rest. Vzz is the tensor's principal value of largest size. A coupling is the size of eQVzz/h, for the isotope's tabulated quadrupole moment Q (Stone, IAEA, INDC(NDS)-0833, 2021). A site's number counts its element's sites in the structure's order.", "The gradients are those of the magnetic state, whose order, uneven filling of the orbitals or slight distortion can give a site a gradient or an asymmetry that the structure's symmetry forbids. Where it makes a site's atoms differ, the largest is given. An NQR line leaves out the hyperfine field of that order, which would split it.", "Our tests had no ²H, and no ¹⁴N in a molecule. Where water or a CH₃, NH₃ or NH₄ group turns, a measured coupling is an average, and can be far smaller.", "The remaining notes are on the crystal's structure and ground state.", "r²SCAN binds monovalent Cu in oxides too weakly against divalent Cu and the metal, by about 0.1 eV for each Cu atom in our test against measurement. So it makes Cu₂O unstable against CuO and Cu, though the real one is stable. r²SCAN binds monovalent Cu in halides too weakly against divalent Cu and the metal, by 0.3 to 0.5 eV for each Cu atom in our tests against measurement. So it makes the real CuCl, CuBr and CuI unstable, and halides with less Cu too stable.", "Without a U, the gap in r²SCAN+rVV10 of a compound with moments on an open d shell can be several times too narrow.", "r²SCAN+rVV10 can choose the wrong magnetic order, or give one to a crystal that really has none."], "caution": "The crystal's structure or ground state is in some doubt; see the notes after the results.", "structure": {"cell": {"a": 9.053, "b": 12.32, "c": 6.827, "beta": 98.66}, "sites": [["N", "4e", 0.1535, 0.054, 0.0927], ["H", "4e", -0.0057, 0.1085, 0.2629], ["H", "4e", 0.0403, 0.1853, 0.9488], ["H", "4e", 0.1136, 0.002, 0.371], ["H", "4e", 0.1592, 0.1125, 0.8072], ["H", "4e", 0.1833, 0.1364, 0.3634], ["H", "4e", 0.2246, 0.5981, 0.68], ["H", "4e", 0.2387, 0.1997, 0.0017], ["H", "4e", 0.4798, 0.5199, 0.2398], ["H", "4e", 0.4744, 0.1157, 0.3895], ["Cu", "4e", 0.3733, 0.6929, 0.3544], ["C", "4e", 0.1079, 0.0764, 0.2839], ["C", "4e", 0.147, 0.1434, 0.9532], ["C", "4e", 0.2209, 0.5377, 0.5623], ["O", "4e", 0.2765, 0.556, 0.4073], ["O", "4e", 0.4823, 0.0941, 0.2528], ["Cl", "4e", 0.2137, 0.7045, -0.0037], ["Cl", "4e", 0.4675, 0.1667, 0.688]], "relaxed_in": "r²SCAN+rVV10", "starting_structure": "a measured one from the Crystallography Open Database"}, "values": {"sites": {"N": {"Vzz_1e21_V_per_m2": -6.84, "asymmetry": 0.09, "isotope": "14N", "quadrupole_coupling_size_MHz": 3.38, "highest_NQR_line_MHz": 2.61}, "H1": {"Vzz_1e21_V_per_m2": 2.69, "asymmetry": 0.08, "isotope": "2H", "quadrupole_coupling_size_MHz": 0.186, "highest_NQR_line_MHz": 0.143}, "H2": {"Vzz_1e21_V_per_m2": 2.67, "asymmetry": 0.08, "isotope": "2H", "quadrupole_coupling_size_MHz": 0.184, "highest_NQR_line_MHz": 0.142}, "H3": {"Vzz_1e21_V_per_m2": 2.7, "asymmetry": 0.09, "isotope": "2H", "quadrupole_coupling_size_MHz": 0.187, "highest_NQR_line_MHz": 0.144}, "H4": {"Vzz_1e21_V_per_m2": 2.79, "asymmetry": 0.08, "isotope": "2H", "quadrupole_coupling_size_MHz": 0.193, "highest_NQR_line_MHz": 0.148}, "H5": {"Vzz_1e21_V_per_m2": 2.71, "asymmetry": 0.07, "isotope": "2H", "quadrupole_coupling_size_MHz": 0.187, "highest_NQR_line_MHz": 0.144}, "H6": {"Vzz_1e21_V_per_m2": 2.52, "asymmetry": 0.09, "isotope": "2H", "quadrupole_coupling_size_MHz": 0.174, "highest_NQR_line_MHz": 0.134}, "H7": {"Vzz_1e21_V_per_m2": 2.65, "asymmetry": 0.08, "isotope": "2H", "quadrupole_coupling_size_MHz": 0.183, "highest_NQR_line_MHz": 0.141}, "H8": {"Vzz_1e21_V_per_m2": 3.76, "asymmetry": 0.1, "isotope": "2H", "quadrupole_coupling_size_MHz": 0.26, "highest_NQR_line_MHz": 0.202}, "H9": {"Vzz_1e21_V_per_m2": 3.42, "asymmetry": 0.12, "isotope": "2H", "quadrupole_coupling_size_MHz": 0.236, "highest_NQR_line_MHz": 0.184}, "Cu": {"Vzz_1e21_V_per_m2": -14.2, "asymmetry": 0.07, "Vzz_axis": "at 88° to its shortest bond (to O)", "isotope": "63Cu", "quadrupole_coupling_size_MHz": 75.5, "highest_NQR_line_MHz": 37.8}, "C1": {"Vzz_1e21_V_per_m2": 3.45, "asymmetry": 0.09}, "C2": {"Vzz_1e21_V_per_m2": 3.46, "asymmetry": 0.09}, "C3": {"Vzz_1e21_V_per_m2": 3.6, "asymmetry": 0.74}, "O1": {"Vzz_1e21_V_per_m2": 10.4, "asymmetry": 0.78, "isotope": "17O", "quadrupole_coupling_size_MHz": 6.45, "highest_NQR_line_MHz": 1.77}, "O2": {"Vzz_1e21_V_per_m2": -13.2, "asymmetry": 0.7, "isotope": "17O", "quadrupole_coupling_size_MHz": 8.14, "highest_NQR_line_MHz": 2.26}, "Cl1": {"Vzz_1e21_V_per_m2": 12.4, "asymmetry": 0.5, "isotope": "35Cl", "quadrupole_coupling_size_MHz": 24.5, "highest_NQR_line_MHz": 12.8}, "Cl2": {"Vzz_1e21_V_per_m2": 10.9, "asymmetry": 0.42, "isotope": "35Cl", "quadrupole_coupling_size_MHz": 21.5, "highest_NQR_line_MHz": 11.1}}}, "ground_state": {"method": "r²SCAN+rVV10", "program": "dft", "energy_above_hull_meV_per_atom": 152, "magnetic_order": "ferromagnetic", "kind_of_order_is_decided_in_this_method": false}, "notes_on_the_results": {"notes": ["Among the atoms of Cu, Vzz lies along 2 different directions.", "By Löwdin's projections, Cu's d orbitals hold 9.34 electrons, and dxy + dx²−y² − (dxz + dyz)/2 − dz² is −0.59, with z along the axis of Vzz. These counts move charge from anions to cations, so they compare only between sites with like neighbours, and to about 0.03 electron. A positive imbalance makes Vzz more positive, but uneven p orbitals, which aren't counted, often outweigh it.", "The remaining notes are on the crystal's structure and ground state.", "Its volume ends 6% smaller than in the measured structure from which it began. The calculation leaves out thermal and zero-point expansion.", "The magnetic order is undecided, since the lowest states are too close to rank with confidence."]}, "run_times": {"this_property": ["r²SCAN+rVV10 single point with electric field gradients (72 atoms, 60 k-points, spin-polarised): 1.9 min on 16 vCPUs (AMD EPYC).", "r²SCAN+rVV10 single point (72 atoms, 60 k-points, spin-polarised): 2.0 min on 16 vCPUs (AMD EPYC).", "Together these used 62 vCPU-minutes."]}}